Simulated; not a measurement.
{"formula": "SrZnIn", "space_group": "P6_3/mmc", "property": "electric field gradients and quadrupole couplings", "method": {"name": "r²SCAN", "program": "dft", "known_error": "In our tests on 74 crystals, 83 quadrupole couplings of various elements lay typically 10% from the measured ones, and within 25% four times in five, though small ones can be far off."}, "notes": ["The gradients are for atoms at rest. Vzz is the tensor's principal value of largest size. A coupling is the size of eQVzz/h, for the isotope's tabulated quadrupole moment Q (Stone, IAEA, INDC(NDS)-0833, 2021).", "Spin–orbit coupling is left out, which can move the gradients at and beside In. In our tests it moved some heavy elements' by next to nothing, and Bi's in Bi₂Se₃ by over half."], "caution": "Some of these results are doubtful; see the notes after them.", "structure": {"cell": {"a": 4.805, "c": 8.262}, "sites": [["Sr", "2a", 0, 0, 0], ["Zn", "2c", "1/3", "2/3", 0.25], ["In", "2d", "1/3", "2/3", 0.75]], "relaxed_in": "r²SCAN", "starting_structure": "a calculated one from the Alexandria database"}, "values": {"sites": {"Sr": {"Vzz_1e21_V_per_m2": 0.47, "asymmetry": 0.0, "isotope": "87Sr", "quadrupole_coupling_size_MHz": 3.46, "highest_NQR_line_MHz": 0.576}, "Zn": {"Vzz_1e21_V_per_m2": 7.86, "asymmetry": 0.0, "isotope": "67Zn", "quadrupole_coupling_size_MHz": 23.2, "highest_NQR_line_MHz": 6.96}, "In": {"Vzz_1e21_V_per_m2": 18.4, "asymmetry": 0.0, "Vzz_axis": "along c", "isotope": "115In", "quadrupole_coupling_size_MHz": 343, "highest_NQR_line_MHz": 57.1}}}, "ground_state": {"method": "r²SCAN", "program": "dft", "energy_above_hull_meV_per_atom": 30, "magnetic_order": "none"}, "notes_on_the_results": {"notes": ["By Löwdin's projections, In's p orbital along the axis of Vzz holds 0.80 electrons, and the two across it 1.02 each on average. These counts move charge from anions to cations, so they compare only between sites with like neighbours, and to about 0.03 electron. In our tests such counts followed large changes of a gradient, but not always those of about 10%.", "At Sr and Zn, a coarser mesh of k-points may change the gradient by up to a quarter, or by 0.04 × 10²¹ V/m² where it is small.", "The remaining notes are on the crystal's structure and ground state.", "Another structure of this formula, one from OQMD in space group Pnma, lies 26 meV per atom below the crystal."]}, "run_times": {"this_property": ["r²SCAN single point with electric field gradients (6 atoms, 2,890 k-points): 4 s on 16 vCPUs (AMD EPYC).", "r²SCAN single point with electric field gradients (6 atoms, 1,352 k-points): 19 s on 4 vCPUs (Intel Xeon).", "r²SCAN single point (6 atoms, 600 k-points): 11 s on 4 vCPUs (Intel Xeon).", "Together these used 3.1 vCPU-minutes."]}}